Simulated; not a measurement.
{"step": "CHNH2* → CHNH* + H*", "face": "Ru(10-15)", "about": "Part of a network of reactions for the thermal atomic layer deposition of Ru on itself. The slab was cut from the crystal at rev-vdW-DF2's lattice (a = 2.711, c = 4.276 Å), and is 7.2 Å thick, with its lowest 50% of atoms held. It has narrow (0001) terraces, between steps of both close-packed sorts. In rev-vdW-DF2's tests of this slab with Cl, CO and an adatom, a finer k-mesh than the energies' moved an energy of adsorption by up to 0.01 eV (0.6%), a wider cell (where the site was the same) by 0.01 eV (0.6%), and more held layers by 0.13 eV (7.0%), where the percentages are of those energies' mean size.", "method": "Plane-wave PAW DFT in our DFT code. rev-vdW-DF2 made the structures and vibrations, from starts that learned potentials proposed, and r²SCAN+rVV10, optB88-vdW and RPBE are single points on those structures. optB88-vdW is close kin to rev-vdW-DF2, so their agreement shows little, and RPBE has no dispersion, so it binds large fragments too weakly. A star marks what is adsorbed. Each fragment is alone in its cell on a clean face, where a film that grows is crowded and rough. Energies are electronic, with no zero-point energy unless they say so. The slab is Ru80, with its lowest 40 atoms held, in a cell of 1.35 nm² by 22.5 Å, with a dipole correction. Its k-mesh is 2×2 shifted for structures and 3×3 for energies, which are extrapolated from a Gaussian smearing of 0.2 eV. Each energy had a search for lower electronic states. rev-vdW-DF2's also tested for a magnet, and the other methods have spin only where it found one. Wavenumbers are with the slab held still, so by the reduced mass the stretch of a bond to one of its atoms is too low, by up to about half where that atom is much the lighter. Reactants and products are each at their lowest found, and apart, from runs that aren't among those timed here. Atoms count as bonded within 1.22 times the sum of their covalent radii plus 0.1 Å, and hollows of different stacking aren't told apart.", "search": "The learned potential PET-MAD began 18 scans and 40 guesses with the bonds half made, and refined the lowest, which it also tried at 24 other places. Another learned potential climbed from 32 copies of the lowest tops. DFT tried 4 of the lowest paths, and a lower one may exist. Moves between sites and conformers are taken to be faster than the step. One calculator jumped between all these structures, which is the likely cause of any warning on its trajectory's energy.", "known_errors": ["Against 15 barriers of small molecules on Ru, Rh, Ir and NiAl, derived from measurements (three are those of functionals that match molecular beams, one of them RPBE), the mean absolute error was 0.41 eV (46% of the mean size) in rev-vdW-DF2, 0.50 (55%) in r²SCAN+rVV10, 0.35 (39%) in optB88-vdW and 0.16 (18%) in RPBE. On average rev-vdW-DF2 put the 7 from the gas 0.56 eV (77%) too low, the 5 splittings on the surface 0.29 eV (31%) too low and the 3 recombinations 0.28 eV (22%) too high. In rev-vdW-DF2, 29 differences between them of over 0.2 eV (0.87 on average) were 58% off, and 86% had the right sign. So rev-vdW-DF2 missed our pass mark (0.2 eV and 25%, with differences under 50% off and 85% right in sign). RPBE met it. Trends between faces are barely tested. No measured case had a halogen, a precursor or a large ligand, or was on Mo or a silicide.", "A random 162 steps were searched again on PET-MAD alone, about three times as hard and from another seed. In rev-vdW-DF2 its top was over 0.1 eV lower (about 14% of a typical barrier) in 24, and that much higher in 11. Only 10 of the lower ones were converged saddles that lead to the products, and those were at most 0.5 eV lower.", "As a test of the program alone, VASP made r²SCAN+rVV10 single points on the same structures for 1099 steps of smaller fragments without spin. Its barriers differed from our DFT code's by a mean 0.004 eV (0.6% of their mean size), and by at most 0.03."], "outcome": "The top is a saddle that was converged on DFT's forces, with a negative curvature along its mode. DFT relaxations from its two sides gave the structures before and after it. Those could stop at 0.05 eV/Å, so either may be a shelf and no true minimum.", "top_above_the_reactants_eV": {"rev-vdW-DF2": 0.71, "r²SCAN+rVV10": 0.72, "optB88-vdW": 0.8, "RPBE": 1.01, "range": "0.30 eV, 37% of their mean size (0.09 eV without RPBE)"}, "reaction_energy_eV": {"rev-vdW-DF2": -0.69, "r²SCAN+rVV10": -0.8, "optB88-vdW": -0.58, "RPBE": -0.4, "range": "0.40 eV, 65% of their mean size (0.22 eV without RPBE)", "signs": "agree"}, "rates": {"about": "By transition-state theory, at kT/h over the highest in free energy of the top and the two sides, with no tunnelling, diffusion or count of equivalent paths. Where two fragments meet, a constant is per site, and is to be multiplied by both coverages. The adsorbate's atoms vibrate harmonically on a rigid slab, with imaginary modes and those under 50 cm⁻¹ raised to that, which understates the entropy of what is loosely bound.", "°C": [200, 300, 400], "forward": {"rev-vdW-DF2_zero_point_change_to_the_top_eV": -0.2, "rev-vdW-DF2_prefactor_over_the_top_at_300_°C_per_s": "4.5e+12", "log10_rate_constant_per_s": {"rev-vdW-DF2": [7.2, 8.2, 8.9], "r²SCAN+rVV10": [7.1, 8.1, 8.8], "optB88-vdW": [6.2, 7.4, 8.2], "RPBE": [4.0, 5.6, 6.7], "range": [3.2, 2.6, 2.2], "range_without_RPBE": [1.0, 0.8, 0.7]}}, "backward": {"rev-vdW-DF2_zero_point_change_to_the_top_eV": 0.0, "rev-vdW-DF2_prefactor_over_the_top_at_300_°C_per_s": "9.5e+12", "log10_rate_constant_per_s": {"rev-vdW-DF2": [-2.1, 0.6, 2.5], "r²SCAN+rVV10": [-3.3, -0.4, 1.6], "optB88-vdW": [-1.8, 0.8, 2.6], "RPBE": [-2.1, 0.6, 2.5], "range": [1.5, 1.2, 1.0], "range_without_RPBE": [1.5, 1.2, 1.0]}}}, "in_rev-vdW-DF2": {"apart": {"CHNH2*": "C to 2 Ru; N to 1 Ru", "CHNH*": "C to 3 Ru; H to 1 Ru; N to 2 Ru", "H*": "H to 2 Ru"}, "along_the_path": {"before": {"eV_against_the_top_on_the_structures_mesh": -0.57, "parting_N3–H4_Å": 1.04, "bonded": "C to 2 Ru; N to 1 Ru"}, "top": {"eV_against_the_top_on_the_structures_mesh": 0.0, "parting_N3–H4_Å": 1.38, "bonded": "C to 2 Ru; N to 2 Ru; H to 1 Ru"}, "after": {"eV_against_the_top_on_the_structures_mesh": -1.21, "parting_N3–H4_Å": 3.13, "bonded": "C to 2 Ru; N to 2 Ru; H to 3 Ru"}}, "at_the_top": {"bonds_to_the_slab_Å": {"C1–Ru(s)": [2.06, 2.13], "N3–Ru(s)": [2.13, 2.41], "H4–Ru(s)": [1.86]}, "own_bonds_Å": {"C1–H2": 1.1, "C1–N3": 1.44, "N3–H5": 1.03}, "bader_charge_e": -0.5, "bader_charges_e": {"C1": -0.0, "H2": 0.04, "N3": -1.0, "H4": 0.08, "H5": 0.38}, "work_function_eV": {"clean": 4.87, "with_it": 4.58}, "d_band_centre_of_the_bonded_atoms_when_clean_eV": -1.42, "largest_move_of_a_slab_atom_Å": 0.12, "wavenumbers_cm-1": "1263i 179 270 363 411 533 691 765 780 962 1060 1219 1336 2951 3279", "structure_Å": "C1 0.00 0.00 0.61; H2 -0.48 0.49 1.47; N3 0.18 -1.42 0.77; H4 -0.93 -2.04 0.24; H5 0.05 -1.78 1.73; Ru(s) -0.55 0.54 -1.37; Ru(s) 1.75 0.78 -0.16; Ru(s) -0.25 -2.17 -1.48; Ru(s) 2.05 -1.88 -0.14"}}, "run_times": ["a search for a fragment's poses with the learned potential PET-MAD (85 atoms): 256 s on 16 vCPUs (Intel Xeon).", "a search for a step's saddles with the learned potential PET-MAD (85 atoms): 399 s on 16 vCPUs (Intel Xeon).", "rev-vdW-DF2 search for a saddle and its ends in our DFT code, with the learned potential PET-MAD choosing the steps, 2 runs (85 atoms): 728 to 1,022 s each on 16 vCPUs (AMD EPYC, Intel Xeon).", "rev-vdW-DF2 relaxation of a slab in our DFT code (80 atoms): 45 s on 16 vCPUs (AMD EPYC).", "rev-vdW-DF2 single point on a slab in our DFT code, with a search for lower electronic states, 3 runs (80 to 85 atoms): 29 to 463 s each on 16 vCPUs (AMD EPYC).", "r²SCAN+rVV10 single point on a slab in our DFT code, with a search for lower electronic states, 2 runs (80 to 85 atoms): 156 to 308 s each on 16 vCPUs (AMD EPYC, Intel Xeon).", "optB88-vdW single point on a slab in our DFT code, with a search for lower electronic states, 2 runs (80 to 85 atoms): 54 to 93 s each on 16 vCPUs (AMD EPYC, Intel Xeon).", "RPBE single point on a slab in our DFT code, with a search for lower electronic states, 2 runs (80 to 85 atoms): 37 to 70 s each on 16 vCPUs (AMD EPYC).", "searches for saddles and their ends with a learned potential, and not DFT (85 atoms): 21 s on one shared H100.", "rev-vdW-DF2 force constants of an adsorbate by finite differences in our DFT code (85 atoms): 1,001 s on 16 vCPUs (AMD EPYC)."]}